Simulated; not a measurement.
{"formula": "Cu2Co3PdSe8", "space_group": "R3m", "property": "electric field gradients and quadrupole couplings", "method": {"name": "r²SCAN", "program": "dft", "known_error": "In our tests on 74 crystals, 83 quadrupole couplings of various elements lay typically 10% from the measured ones, and within 25% four times in five, though small ones can be far off."}, "notes": ["The gradients are for atoms at rest. Vzz is the tensor's principal value of largest size. A coupling is the size of eQVzz/h, for the isotope's tabulated quadrupole moment Q (Stone, IAEA, INDC(NDS)-0833, 2021). A site's number counts its element's sites in the structure's order."], "caution": "Some of these results are doubtful; see the notes after them.", "structure": {"cell": {"a": 7.051, "c": 17.881}, "sites": [["Cu", "3a", 0, 0, 0], ["Cu", "3a", 0, 0, 0.372], ["Co", "9b", 0.1662, 0.8338, 0.2063], ["Pd", "3a", 0, 0, 0.7455], ["Se", "3a", 0, 0, 0.135], ["Se", "3a", 0, 0, 0.6076], ["Se", "9b", 0.1503, 0.8497, 0.465], ["Se", "9b", 0.1796, 0.8204, 0.9484]], "relaxed_in": "r²SCAN", "starting_structure": "a calculated one from the Alexandria database"}, "values": {"sites": {"Cu1": {"Vzz_1e21_V_per_m2": -1.24, "asymmetry": 0.0, "Vzz_axis": "along c (towards a neighbouring Se)", "isotope": "63Cu", "quadrupole_coupling_size_MHz": 6.57, "highest_NQR_line_MHz": 3.29}, "Cu2": {"Vzz_1e21_V_per_m2": -1.15, "asymmetry": 0.0, "Vzz_axis": "along c", "isotope": "63Cu", "quadrupole_coupling_size_MHz": 6.11, "highest_NQR_line_MHz": 3.06}, "Co": {"Vzz_1e21_V_per_m2": -1.96, "asymmetry": 0.5, "isotope": "59Co", "quadrupole_coupling_size_MHz": 19.9, "highest_NQR_line_MHz": 4.15}, "Pd": {"Vzz_1e21_V_per_m2": null}, "Se1": {"Vzz_1e21_V_per_m2": null}, "Se2": {"Vzz_1e21_V_per_m2": 3.25, "asymmetry": 0.0}, "Se3": {"Vzz_1e21_V_per_m2": 12.7, "asymmetry": 0.04}, "Se4": {"Vzz_1e21_V_per_m2": 5.31, "asymmetry": 0.33}}}, "ground_state": {"method": "r²SCAN", "program": "dft", "energy_above_hull_meV_per_atom": 57, "magnetic_order": "none"}, "notes_on_the_results": {"notes": ["In 10²¹ V/m², Vzz comes out as −2.31 (asymmetry 0.00) at Pd. That isn't given as a value, since it's what is left of large parts that cancel, on which our codes have disagreed.", "In 10²¹ V/m², Vzz comes out as +0.65 (asymmetry 0.00) at Se1. That isn't given as a value, since it changes much with the k-points.", "At Cu1, a coarser mesh of k-points changes the gradient by 8%.", "By Löwdin's projections, Cu1's d orbitals hold 9.69 electrons, and dxy + dx²−y² − (dxz + dyz)/2 − dz² is +0.01, with z along the axis of Vzz; Cu2's d orbitals hold 9.56 electrons, and dxy + dx²−y² − (dxz + dyz)/2 − dz² is +0.02, with z along the axis of Vzz. These counts move charge from anions to cations, so they compare only between sites with like neighbours, and to about 0.03 electron. A positive imbalance makes Vzz more positive, but uneven p orbitals, which aren't counted, often outweigh it.", "At Co, Se2, Se3 and Se4, a coarser mesh of k-points may change the gradient by up to a quarter, or by 0.04 × 10²¹ V/m² where it is small."]}, "run_times": {"this_property": ["r²SCAN single point with electric field gradients (14 atoms, 9×9×9 k-mesh): 51 s on 16 vCPUs (Intel Xeon).", "r²SCAN single point with electric field gradients (14 atoms, 7×7×7 k-mesh): 78 s on 4 vCPUs (Intel Xeon).", "r²SCAN single point (14 atoms, 7×7×7 k-mesh): 2.5 min on 4 vCPUs (Intel Xeon).", "Together these used 29 vCPU-minutes."]}}